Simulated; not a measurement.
{"formula": "GaTiI4", "space_group": "C2/m", "property": "Bader charges", "method": {"name": "r²SCAN+U+rVV10 (U = 1.4 eV on Ti), with Bader's analysis of the density", "program": "our DFT code", "known_error": "In our tests on over 100 crystals, our DFT code's and VASP's mean charges of an element differed by 0.01 e in the median, and by about 0.3 e at most, in perchlorates, where our DFT code's match a calculation with all the electrons."}, "notes": ["A Bader charge is not an oxidation state: in a salt it's usually smaller, and in an alloy it also counts how the atoms share the space.", "Our own script averages the atoms' charges, and gives any maximum of the density on a bond between two like atoms of a non-metal or metalloid to those atoms.", "The values leave out spin–orbit coupling.", "The remaining notes are on the crystal's structure and ground state.", "In our tests on five chlorides and bromides, the gap in r²SCAN with a U was up to 1.5 eV too narrow.", "r²SCAN+U+rVV10 can choose the wrong magnetic order, or give one to a crystal that really has none.", "A U can give moments to a compound with one d electron that really has none, as it does the metal SrVO₃, and VO₂, whose ions really pair."], "structure": {"cell": {"a": 15.06, "b": 4.205, "c": 7.666, "beta": 117.66}, "sites": [["Ga", "2a", 0, 0, 0], ["Ti", "2d", 0, 0.5, 0.5], ["I", "4i", 0.1217, 0, 0.7617], ["I", "4i", 0.3762, 0, 0.6766]], "relaxed_in": "r²SCAN+U+rVV10 (U = 1.4 eV on Ti)", "starting_structure": "a calculated one from the Alexandria database"}, "values": {"mean_charges_e": {"Ga": 0.57, "Ti": 1.6, "I": -0.54}, "mean_basin_volumes_Å3": {"Ga": 21.9, "Ti": 12.1, "I": 45.0}}, "ground_state": {"method": "r²SCAN+U+rVV10", "program": "our DFT code", "energy_above_hull_meV_per_atom": 51, "magnetic_order": "antiferromagnetic"}, "run_times": {"this_property": ["Our DFT code, r²SCAN+U+rVV10 single point with Bader charges (12 atoms, 120 k-points, spin-polarised): 98 s on 16 vCPUs (Intel Xeon)."]}}